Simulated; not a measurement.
{"formula": "BaCoNbO5", "space_group": "C2/c", "property": "magnetic ground state among collinear orders", "method": {"name": "r²SCAN+U (U = 2.3 eV on Co)", "program": "dft", "known_error": "On oxides and halides with a U in our tests, it told rightly whether a magnet has a net moment or is an antiferromagnet in 158 of 184, missed measured ordered moments by 0.3 μB on average, and gave an order to 10 of 11 that really have none. Its competing phases and elements may have used one too. Put on one zero, their energies agreed within 0.13 meV per atom in nine of ten, but about one magnetic run in fifty ended in another state."}, "notes": ["The moments are spins alone, and a site's is that within a sphere whose radius is about 0.4 of its atom's shortest bond.", "A label such as O2 counts that element's sites, in the structure's order.", "In our tests on oxides, the gap in r²SCAN with a U missed measured ones by 0.5 eV on average, and was about as often too wide as too narrow."], "caution": "Some of these results are doubtful; see the notes after them.", "structure": {"cell": {"a": 6.88, "b": 9.598, "c": 7.525, "beta": 111.66}, "sites": [["Ba", "4e", 0, 0.3306, 0.25], ["Co", "4e", 0, 0.6842, 0.25], ["Nb", "4a", 0, 0, 0], ["O", "4e", 0, 0.0559, 0.25], ["O", "8f", 0.0824, 0.1935, 0.5966], ["O", "8f", 0.1987, 0.4377, 0.9127]], "relaxed_in": "r²SCAN+U (U = 2.3 eV on Co)", "starting_structure": "a calculated one from the Alexandria database"}, "values": {"magnetic_order": "antiferromagnetic", "kind_of_order_is_decided_in_this_method": true, "net_moment_μB_per_formula_unit": 0.0, "site_moments_μB": {"Co": [2.84, -2.84], "O2": [0.15, -0.15], "O3": [0.18, -0.18]}, "list_of_orders": [{"order": "the ground state's order (spins opposed in none of the Co–Co pairs at 4.25 Å and all at 5.16 Å)", "energy_meV_per_magnetic_atom": -18.6}, {"order": "spins opposed in half of the Co–Co pairs at 4.25 Å and none at 5.16 Å", "energy_meV_per_magnetic_atom": -15.9}, {"order": "spins opposed in all of the Co–Co pairs at 4.25 Å and all at 5.16 Å", "energy_meV_per_magnetic_atom": -13.6}, {"order": "spins opposed in half of the Co–Co pairs at 4.25 Å and half at 5.16 Å", "energy_meV_per_magnetic_atom": -12.7}, {"order": "parallel spins", "energy_meV_per_magnetic_atom": 0}]}, "ground_state": {"method": "r²SCAN+U", "program": "dft", "energy_above_hull_meV_per_atom": 96}, "notes_on_the_results": {"notes": ["By their coarse meshes of k-points, the list's energies can be several meV off.", "Spins are parallel out to 4.25 Å, and opposed in all of the Co–Co pairs at 5.16 Å and in all at 5.90 Å. The spins form alternating (1 0 −1) layers, 3.0 Å apart.", "This is the lowest state found from 11 collinear starts. The list's distances and energies, per Co, are from rougher runs with fewer k-points, on the structure relaxed from parallel spins. With the full k-points, and relaxed only where that promised a gain, this state lies 18.4 meV per Co below parallel spins. Relaxing this order promised next to no gain, so its structure is the one to which the parallel start relaxed. The list leaves out further states, from −10.0 up.", "The electrons with a U may settle in several states, and this is the lowest that a search found in this cell."]}}